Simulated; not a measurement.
{"formula": "C3H8ON2", "space_group": "Fdd2", "property": "spin–orbit splittings at the band edges", "method": {"name": "r²SCAN with spin–orbit coupling", "program": "dft", "known_error": "In our tests on 11 semiconductors with no atom heavier than tellurium, r²SCAN's split-off energies were typically 5% under the measured ones (in Carrier and Wei, arXiv:cond-mat/0403409), while its gaps are usually too narrow, and its spin splittings have had only one test against measurement (Sakano et al., arXiv:1205.3005)."}, "notes": ["The bands, and so the gap, were made self-consistent with spin–orbit coupling, with no atom moved.", "Coordinates of k are in the reciprocal axes of the conventional cell.", "The remaining notes are on the crystal's structure and ground state.", "In a crystal of molecules, the gap in r²SCAN+rVV10 was typically 35 to 45% narrower than by G₀W₀ in our tests."], "values": {"r²SCAN_gap_without_the_coupling_eV": 4.91, "r²SCAN_gap_with_the_coupling_eV": 4.91, "valence_top_at": "near k = (0, 0.75, 0)", "conduction_bottom_at": "Γ", "valence_spin_splitting_meV": 0, "conduction_spin_splitting_meV": 0, "conduction_spin_splitting_coefficient_α_eV_Å": "under 0.05"}, "structure": {"cell": {"a": 11.108, "b": 18.712, "c": 4.535}, "sites": [["C", "8a", 0, 0, 0], ["C", "16b", 0.0701, 0.1755, 0.2701], ["H", "16b", -0.0005, 0.1639, 0.4302], ["H", "16b", 0.0288, 0.2025, 0.0825], ["H", "16b", 0.0807, 0.4698, 0.8811], ["H", "16b", 0.1083, 0.1248, 0.1943], ["O", "8a", 0, 0, 0.7248], ["N", "16b", 0.0911, 0.4709, 0.6584]], "relaxed_in": "r²SCAN+rVV10", "starting_structure": "a measured one from the Crystallography Open Database"}, "ground_state": {"method": "r²SCAN+rVV10", "program": "dft", "energy_above_hull_meV_per_atom": 96, "magnetic_order": "none"}, "notes_on_the_results": {"notes": ["Without the coupling, neither edge is a threefold level that lies clear of the other bands, so no split-off energy is given.", "Spins at the valence edge: the band's two branches lie within 1 meV of each other. The edge lies 0.084 Å⁻¹ from the zone-boundary point k = (0, 1, 0), where time reversal makes them meet, and 6.4 meV higher than the band there. That is more than the splitting, so the edge has been moved by something else, and no Rashba coefficient describes it.", "Spins at the conduction edge: the band's two branches lie within 1 meV of each other. Near Γ they have no splitting that is linear in k, or one with a coefficient under 0.05 eV Å.", "The remaining notes are on the crystal's structure and ground state.", "Its volume ends 8% smaller than in the measured structure from which it began. The calculation leaves out thermal and zero-point expansion.", "Another structure of this formula, one from the Materials Project in space group P2_1/c, made of separate C₃H₈ON₂ molecules whose atoms are bonded differently, lies 8 meV per atom below the crystal."]}, "run_times": {"this_property": ["r²SCAN single point (28 atoms, 48 k-points): 8 s on 4 vCPUs (AMD EPYC).", "r²SCAN single point (28 atoms, 160 k-points): 9 s on 16 vCPUs (AMD EPYC).", "r²SCAN single point with band energies (28 atoms, 48 k-points, bands at 60 k-points): 8 s on 16 vCPUs (AMD EPYC).", "r²SCAN single point with band energies, 2 runs (28 atoms, 48 k-points): 10 s (bands at 8 k-points) and 12 s (bands at 12 k-points) on 4 vCPUs (Intel Xeon).", "r²SCAN+SOC single point with band energies (28 atoms, 48 k-points, with a search for the band edges): 2.0 min on 16 vCPUs (Intel Xeon).", "Together these used 39 vCPU-minutes."]}}